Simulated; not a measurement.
{"material": "amorphous Si₈₄Ba₆Al₅B₅ oxynitride with 41% N", "nominal_atomic_percent": {"Al": 1.95, "B": 1.95, "Ba": 2.34, "N": 25.04, "O": 36.03, "Si": 32.7}, "how_its_cells_were_made": "The learned potential PET-MAD-S 1.6 cooled 6 melts of about 102 atoms (starting temperature 4000 to 4300 K) at 110 to 120 K/ps, with its pressure corrected to DFT's, to 45% of their starting temperature, and then to 300 K in a few ps. VASP, in r²SCAN+rVV10 without spin, then relaxed each glass's atoms and volume at 0 K. Springs kept the hot anions from pairing. So fast a quench leaves more disorder than a real glass has, and the composition may really crystallise or unmix.", "caution": "Some of these results are doubtful; see the notes after them.", "cell": "Number 2 of 6. One cell's values scatter about the glass's.", "atoms_in_the_cell": {"Al": 2, "B": 2, "Ba": 3, "N": 24, "O": 35, "Si": 31}, "structure": {"method": "A learned potential's quench, last relaxed in r²SCAN+rVV10 by our DFT code.", "cubic_cell_side_angstrom": 10.894, "positions_angstrom": {"Al": [[1.88, 9.56, 9.68], [8.98, 8.63, 0.46]], "B": [[9.2, 9.27, 7.52], [10.38, 5.95, 0.18]], "Ba": [[1.91, 3.22, 10.72], [6.22, 9.17, 8.78], [6.16, 5.57, 2.84]], "N": [[2.12, 4.95, 4.47], [10.36, 10.68, 4.87], [3.66, 2.41, 4.99], [0.77, 8.54, 4.79], [8.3, 8.1, 7.22], [0.65, 0.0, 9.13], [10.24, 9.05, 2.31], [5.95, 3.36, 1.25], [1.37, 7.04, 2.68], [10.55, 4.78, 10.51], [6.38, 1.54, 5.31], [10.72, 1.57, 6.93], [4.12, 4.77, 10.76], [4.49, 1.91, 10.1], [5.41, 10.43, 0.93], [3.48, 7.57, 4.57], [7.9, 1.14, 1.2], [3.59, 10.49, 9.53], [10.27, 7.19, 0.62], [6.31, 7.55, 5.13], [7.33, 8.96, 1.18], [9.15, 2.5, 4.64], [0.88, 2.21, 4.43], [1.57, 9.11, 0.59]], "O": [[8.19, 3.74, 2.45], [9.54, 10.19, 10.77], [3.91, 6.9, 9.04], [6.23, 6.32, 9.92], [4.65, 5.26, 5.19], [9.49, 1.72, 9.31], [8.82, 10.32, 8.3], [2.73, 6.32, 6.8], [1.72, 10.63, 6.6], [6.38, 3.75, 9.45], [1.78, 8.17, 8.6], [7.39, 9.98, 5.81], [7.03, 10.67, 3.27], [4.76, 7.64, 0.44], [5.23, 8.24, 2.78], [7.02, 4.18, 5.32], [1.66, 5.42, 8.89], [5.2, 3.31, 6.95], [8.48, 7.88, 9.75], [8.23, 5.5, 8.52], [10.5, 2.71, 2.12], [8.23, 2.66, 7.12], [5.01, 9.99, 4.79], [10.48, 9.17, 7.11], [2.21, 2.98, 2.59], [4.66, 0.88, 7.29], [10.4, 4.91, 3.44], [10.39, 6.58, 8.27], [8.92, 8.29, 4.54], [10.48, 3.9, 8.02], [2.58, 9.58, 3.0], [2.98, 0.59, 1.09], [0.84, 0.51, 2.16], [5.98, 5.64, 7.46], [2.39, 1.8, 8.2]], "Si": [[9.88, 0.1, 9.46], [0.93, 5.66, 3.51], [2.11, 8.25, 3.81], [1.97, 10.34, 1.69], [5.64, 8.73, 1.29], [6.7, 5.2, 8.85], [10.47, 1.46, 5.23], [0.9, 1.97, 2.76], [2.38, 3.12, 4.33], [7.35, 2.6, 1.54], [9.66, 2.5, 7.9], [9.59, 3.44, 3.25], [0.47, 8.11, 1.51], [5.05, 8.37, 4.41], [7.69, 8.35, 5.6], [2.46, 6.76, 8.33], [4.23, 0.38, 0.07], [4.83, 1.99, 6.05], [10.15, 9.19, 3.93], [3.23, 6.05, 5.31], [7.08, 10.66, 1.62], [7.68, 2.65, 5.58], [3.82, 1.08, 8.67], [4.64, 6.3, 10.36], [0.52, 9.76, 5.93], [0.03, 5.18, 8.89], [5.72, 4.65, 6.23], [6.45, 10.81, 4.76], [8.84, 7.02, 8.45], [5.22, 3.46, 10.63], [1.15, 0.81, 7.72]]}}, "density": {"method": "The volume that VASP's r²SCAN+rVV10 gave after the learned potential's quench.", "known_error": "It was 4% from the measured density (root mean square) in 45 oxide glasses and dense films.", "g_per_cm3": 2.9}, "thermal_conductivity": {"method": "Calculated by the harmonic theory of Allen and Feldman, in r²SCAN+rVV10 without spin, by our plane-wave PAW DFT code. That relaxed the cell's atoms again at its volume, to 0.003 eV/Å, and found its force constants by perturbation theory, at 500 eV and Γ. They were interpolated to 4×4×4 wavevectors, with the long-ranged forces of the Born charges. A mode's diffusivity sums its couplings to the others by the heat flux, and we gave that sum's delta function a Gaussian's standard deviation of 1.6 meV, which is four spacings of the lower half of the modes. The modes have Bose–Einstein statistics, and the structure is frozen at every temperature. Anharmonicity, the long free paths of sound waves, any electrons' heat and a film's interfaces are left out.", "known_error": "It usually reads low, and it failed its check on films. For about 55 bulk oxide glasses at room temperature, it gave a median 0.8 of the measured value, and 0.65 to 1.1 for eight in ten. About a quarter of those were measured as diffusivities, which we multiplied by our own heat capacities. For 19 oxide and nitride films the median was 0.8 too, but that range was 0.5 to 1.6, and it predicted the changes between one laboratory's films no better than assuming none. In–Zn and In–Ga–Zn oxides read 0.45 to 0.75, and no oxide of Hf or Zr could be checked. Other temperatures are nearly unchecked, and the cold values can be much lower still, as Si₃N₄'s was at 100 K.", "at_300_k_w_per_m_k": 0.925, "along_x_y_and_z_at_300_k_w_per_m_k": [0.933, 0.936, 0.905], "by_temperature_w_per_m_k": {"100 K": 0.404, "150 K": 0.6, "200 K": 0.742, "250 K": 0.847, "300 K": 0.925, "400 K": 1.03, "500 K": 1.1, "600 K": 1.14}}, "dielectric_response": {"method": "Perturbation theory in r²SCAN+rVV10 by our DFT code, on a shifted 2×2×2 mesh, with the ions' part from the harmonic modes at Γ. One soft mode can dominate that part in a cell.", "known_error": "These weren't themselves checked against measurements. In 356 oxide cells both constants were a median 2% above those of a method in VASP, whose static constant erred by about 25% against measured oxides. That one was 1.6 to 1.8 times too high for five of nine films with much La or Zr, and only 0.4 to 0.6 of the four highest measured constants, those of Nb₂O₅, SrTa₂O₆, LaLuO₃ and a bismuth borate.", "electronic_dielectric_constant": 2.97, "static_dielectric_constant": 8.35, "mean_born_charges_e": {"Al": 2.91, "B": 1.76, "Ba": 2.7, "N": -2.15, "O": -1.81, "Si": 3.15}}, "notes_on_the_results": {"caution": ["In this cell, as last relaxed in r²SCAN+rVV10 by our DFT code, boron has only two neighbours within 2 Å at 1 of 2 sites. The learned potential's fast quench often leaves such atoms, which a real glass needn't have. In r²SCAN+rVV10, cells with them typically have a harmonic mode at 1,800 to 2,100 cm⁻¹, which cells without them lack."]}, "run_times": ["r²SCAN+rVV10 relaxation, perturbation theory with a field and Allen–Feldman sums in our DFT code (97 atoms): 368 s on 16 vCPUs (AMD EPYC)."]}